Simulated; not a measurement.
{"formula": "Hg3Bi4Sb2", "space_group": "P-1", "property": "surface energy and work function", "of": {"face": "(0 1 1)", "termination": "half a plane of Hg, with Bi2Sb at 2.13 Å beneath it as cut", "pattern": "1 of 2 that end so"}, "method": {"name": "r²SCAN+rVV10 on a slab", "program": "dft", "known_error": "In our r²SCAN tests, work functions were 0.2 eV too low on average and up to 0.7 (37 faces of 16 crystals), and five elements' mean surface energies within 21% of measurement; compounds' are untested."}, "notes": ["The surface stress is rough: in our test on one face of a metal, it went from 0.8 to 1.9 N/m with the mesh and the thickness.", "The cut leaves half of one plane on each side, and a face that ends in a whole plane can have very different values.", "The slab is bare and stoichiometric. A learned potential (PET-OMat) chose its cut and starting positions, from which r²SCAN+rVV10 relaxed it, with its middle held. A reconstruction may have been missed, and no other thickness was tried.", "The values leave out spin–orbit coupling."], "values": {"surface_energy_J_per_m2": 0.44, "work_function_eV": 4.23, "tensile_surface_stress_averaged_over_directions_N_per_m": -0.4, "outer_atoms_move_out_from_slab_middle_A": {"Hg": {"least": -0.31, "greatest": 0.24}}}, "structure": {"cell": {"a": 6.538, "b": 9.267, "c": 9.377, "alpha": 88.94, "beta": 80.73, "gamma": 79.89}, "sites": [["Hg", "2i", 0.0034, 0.3333, 0.171], ["Hg", "2i", 0.2468, 0.0145, 0.4959], ["Hg", "2i", 0.4964, 0.6723, 0.8326], ["Bi", "2i", -0.0216, 0.3429, 0.8296], ["Bi", "2i", -0.0149, 0.0101, 0.1653], ["Bi", "2i", 0.4287, 0.6741, 0.5026], ["Bi", "2i", 0.4451, 0.3315, 0.833], ["Sb", "2i", -0.0212, 0.6609, 0.4968], ["Sb", "2i", 0.4445, 0.9992, 0.1564]], "relaxed_in": "r²SCAN+rVV10", "starting_structure": "a calculated one from the Alexandria database", "slab": {"atoms": 36, "thickness_A": 12.9, "surface_cell": {"a": 6.54, "b": 13.06, "gamma": 89.5}}}, "ground_state": {"method": "r²SCAN+rVV10", "program": "dft", "energy_above_hull_meV_per_atom": 56, "magnetic_order": "none"}, "notes_on_the_results": {"notes": ["The cut breaks 9.4 Hg–Bi (3.02 to 3.23 Å), 4.7 Hg–Sb (3.14 to 3.23 Å) and 2.3 Hg–Hg (3.27 to 3.29 Å) bonds per nm², for the two new faces together.", "Another cut of this face gives 0.44 J/m².", "The remaining notes are on the crystal's structure and ground state.", "Spin–orbit coupling takes the ground state's density of states at the Fermi level from 0.29 to 0.36 per eV per atom."]}, "run_times": {"this_property": ["The learned potential PET-OMat, first guess at the structure, which DFT may not use (18 atoms): 10 s on 4 vCPUs (Intel Xeon).", "The learned potential PET-OMat, screening and relaxations of candidate slabs, 3 runs (at most 112 atoms): from 81 s (1 face) to 11 min (13 faces) on 16 vCPUs, summing to 14 min.", "r²SCAN+rVV10 relaxation in a fixed cell, 2 runs (36 atoms, 18 k-points, cell with vacuum): 6 s (6 steps) and 7 s (9 steps) on one H100 GPU.", "r²SCAN+rVV10 single point, 2 runs: 5 s (18 atoms, 432 k-points) and 5 s (36 atoms, 45 k-points, cell with vacuum) on one H100 GPU.", "r²SCAN+rVV10 single point, 3 runs: from 58 s (18 atoms, 432 k-points) to 2.2 min (18 atoms, 495 k-points) on 16 vCPUs, summing to 5.0 min.", "r²SCAN+rVV10 relaxation in a fixed cell, 2 runs (36 atoms, 24 k-points, cell with vacuum): 2.2 min (11 steps) and 2.7 min (12 steps) on 16 vCPUs (AMD EPYC).", "r²SCAN+rVV10 single point, 2 runs (36 atoms, 54 k-points, cell with vacuum): 75 to 80 s each on 16 vCPUs (AMD EPYC).", "Together these used 7.1 vCPU-hours and 23 s of an H100.", "These runs were for 4 cuts of its faces together."]}}